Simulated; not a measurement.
{"formula": "Nb2Co2Zn", "space_group": "Immm", "property": "magnetic ground state among collinear orders", "method": {"name": "r²SCAN", "program": "dft", "known_error": "On metals of V to Ni other than oxides and halides in our tests, it told rightly whether a magnet has a net moment or is an antiferromagnet in 82 of 96, made strong magnets' net moments 14% too large on average, and gave moments to 13 of 22 that have no magnetic order. Its competing phases and elements may have used any of our builds. Put on one zero, their energies agreed within 0.13 meV per atom in nine of ten, but about one magnetic run in fifty ended in another state."}, "notes": ["r²SCAN puts the magnetic metals Cr, Fe and Co too low in energy beside many of their compounds, so one that has been made can seem unstable, most of all where that element is among its competing phases."], "values": {"magnetic_order": "none", "kind_of_order_is_decided_in_this_method": true, "net_moment_μB_per_formula_unit": 0.0}, "structure": {"cell": {"a": 3.969, "b": 5.007, "c": 7.064}, "sites": [["Nb", "4i", 0, 0, 0.2965], ["Co", "4g", 0, 0.2686, 0], ["Zn", "2b", 0, 0.5, 0.5]], "relaxed_in": "r²SCAN", "starting_structure": "a calculated one from the Alexandria database"}, "ground_state": {"method": "r²SCAN", "program": "dft", "energy_above_hull_meV_per_atom": 130}, "notes_on_the_results": {"notes": ["No lower state came from starting with parallel or opposed spins. The first, coarse run had moments, which died in the relaxation."]}}